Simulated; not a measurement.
{"formula": "Sc5As4P", "space_group": "I4/m", "property": "Bader charges", "method": {"name": "r²SCAN, with Bader's analysis of the density", "program": "our DFT code", "known_error": "In our tests on over 100 crystals, our DFT code's and VASP's mean charges of an element differed by 0.01 e in the median, and by about 0.3 e at most, in perchlorates, where our DFT code's match a calculation with all the electrons."}, "notes": ["A Bader charge is not an oxidation state: in a salt it's usually smaller, and in an alloy it also counts how the atoms share the space.", "Our own script averages the atoms' charges, and gives any maximum of the density on a bond between two like atoms of a non-metal or metalloid to those atoms.", "Electrons between the atoms, as in an electride, count as an atom's unless the density has a maximum there."], "structure": {"cell": {"a": 8.605, "c": 5.447}, "sites": [["Sc", "2a", 0, 0, 0], ["Sc", "8h", 0.2047, 0.4013, 0], ["As", "8h", 0.0987, 0.6997, 0], ["P", "2b", 0, 0, 0.5]], "relaxed_in": "r²SCAN", "starting_structure": "a calculated one from the Alexandria database"}, "values": {"mean_charges_e": {"Sc": 1.68, "As": -1.67, "P": -1.76}, "mean_basin_volumes_Å3": {"Sc": 10.9, "As": 29.6, "P": 28.4}}, "ground_state": {"method": "r²SCAN", "program": "our DFT code", "energy_above_hull_meV_per_atom": 4, "magnetic_order": "none"}, "run_times": {"this_property": ["Our DFT code, r²SCAN single point with Bader charges (10 atoms, 500 k-points): 27 s on 4 vCPUs (AMD EPYC)."]}}